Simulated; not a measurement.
{"formula": "MgBe2Se3", "space_group": "Cc", "property": "electronic permittivity and Born charges", "method": {"name": "HSE06 perturbation theory, with the ions held, on the structure from r²SCAN", "program": "dft", "known_error": "In our tests of HSE06 on 19 crystals without moments, the electronic permittivity was typically 2% from the measured one, and at worst 35% too low."}, "notes": ["Those differ slightly, which adds to the error of any difference between the runs, and can by itself fail a check.", "The indices and the reflectance, at normal incidence, hold well below the gap and above the vibrations, and the polarisability is by Clausius and Mossotti's relation. A single permittivity is a mean over directions, and the single index and the reflectance follow from the mean electronic permittivity. The principal indices are listed lowest first, and the birefringence is their spread.", "Tensors have x along a and y in the plane of a and b, and a Born tensor is that of the atom at its site's listed position, with a row for each direction of the field. An element's sites are numbered in the structure's order.", "The structure's stability wasn't tested in HSE06.", "The remaining notes are on the crystal's structure and ground state.", "The gap in r²SCAN is typically 20 to 30% too narrow, by our tests."], "caution": "Some of these results are doubtful; see the notes after them.", "structure": {"cell": {"a": 6.624, "b": 11.589, "c": 6.565, "beta": 108.44}, "sites": [["Mg", "4a", 0, 0.0877, 0], ["Be", "4a", 0.0024, 0.4167, 0.9946], ["Be", "4a", 0.4961, 0.2431, 0.9937], ["Se", "4a", 0.3549, 0.3986, 0.0964], ["Se", "4a", 0.3594, 0.2315, 0.6274], ["Se", "4a", 0.4054, 0.0803, 0.1305]], "relaxed_in": "r²SCAN", "starting_structure": "a calculated one from the Alexandria database"}, "values": {"electronic_permittivity": 5.12, "refractive_index": 2.26, "principal_refractive_indices": [2.26, 2.265, 2.265], "birefringence": 0.005, "reflectance_below_the_gap": 0.15, "electronic_polarisability_Å3_per_formula_unit": 16.5, "electronic_permittivity_tensor": [[5.12, 0, 0.01], [0, 5.13, 0], [0.01, 0, 5.11]], "born_charges_e": [{"site": "Mg", "mean": 1.95, "tensor": [[1.95, 0.01, 0.06], [0.02, 2.0, -0.05], [0.05, 0.01, 1.89]]}, {"site": "Be1", "mean": 1.7, "tensor": [[1.75, 0.01, -0.19], [-0.07, 1.63, -0.01], [-0.19, 0, 1.7]]}, {"site": "Be2", "mean": 1.72, "tensor": [[1.67, -0.01, 0.16], [0.05, 1.75, 0.04], [0.16, 0.01, 1.75]]}, {"site": "Se1", "mean": -1.82, "tensor": [[-1.96, 0.19, -0.02], [0.17, -1.88, -0.09], [-0.06, -0.07, -1.61]]}, {"site": "Se2", "mean": -1.78, "tensor": [[-1.83, 0.2, -0.13], [0.16, -1.64, -0.11], [-0.12, -0.05, -1.88]]}, {"site": "Se3", "mean": -1.77, "tensor": [[-1.58, 0.03, 0.12], [0.01, -1.87, -0.03], [0.16, 0, -1.84]]}]}, "ground_state": {"method": "r²SCAN", "program": "dft", "energy_above_hull_meV_per_atom": 51, "magnetic_order": "none"}, "notes_on_the_results": {"notes": ["The field's k-mesh was a little too coarse. So HSE06's response is corrected by two thirds of the change that r²SCAN shows from that mesh to a converged one, since HSE06's electronic permittivity changed by about that share in our tests. Uncorrected, the mean electronic permittivity is 5.02."]}, "run_times": {"this_property": ["HSE06 single point (12 atoms, 18 k-points): 22 s on 16 vCPUs (AMD EPYC).", "HSE06 DFPT permittivity and Born charges with their ground state (12 atoms, 18 k-points): 7.3 min on 16 vCPUs (AMD EPYC).", "r²SCAN DFPT permittivity and Born charges with their ground state (12 atoms, 18 k-points): 38 s on 16 vCPUs (AMD EPYC).", "r²SCAN DFPT permittivity and Born charges with their ground state (12 atoms, 36 k-points, further k-points of its own for the field's response): 27 s on 16 vCPUs (AMD EPYC).", "Together these used 2.3 vCPU-hours."]}}